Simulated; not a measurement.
{"formula": "CdBeSe2", "space_group": "Pmn2_1", "property": "spin–orbit splittings at the band edges", "method": {"name": "r²SCAN with spin–orbit coupling", "program": "dft", "known_error": "In our tests on 11 semiconductors with no atom heavier than tellurium, r²SCAN's split-off energies were typically 5% under the measured ones (in Carrier and Wei, arXiv:cond-mat/0403409), while its gaps are usually too narrow, and its spin splittings have had only one test against measurement (Sakano et al., arXiv:1205.3005)."}, "notes": ["The bands, and so the gap, were made self-consistent with spin–orbit coupling, with no atom moved.", "Coordinates of k are in the reciprocal axes of the conventional cell.", "The remaining notes are on the crystal's structure and ground state.", "The gap in r²SCAN is typically 20 to 30% too narrow, by our tests."], "values": {"r²SCAN_gap_without_the_coupling_eV": 1.93, "r²SCAN_gap_with_the_coupling_eV": 1.91, "valence_top_at": "near k = (0.01, 0, 0)", "conduction_bottom_at": "near k = (0.01, 0, 0)", "valence_spin_splitting_meV": 7, "valence_spin_splitting_coefficient_α_eV_Å": 0.39, "conduction_spin_splitting_meV": 0, "conduction_spin_splitting_coefficient_α_eV_Å": 0.06}, "structure": {"cell": {"a": 3.918, "b": 8.101, "c": 5.614}, "sites": [["Cd", "2a", 0, 0.1479, 0], ["Be", "2a", 0, 0.6087, 0.001], ["Se", "2a", 0, 0.4086, 0.2799], ["Se", "2a", 0, 0.8492, 0.1897]], "relaxed_in": "r²SCAN", "starting_structure": "a calculated one from the Alexandria database"}, "ground_state": {"method": "r²SCAN", "program": "dft", "energy_above_hull_meV_per_atom": 57, "magnetic_order": "none"}, "notes_on_the_results": {"notes": ["Without the coupling, neither edge is a threefold level that lies clear of the other bands, so no split-off energy is given.", "Spins at the valence edge: the band's two branches lie 6.6 meV apart. The edge lies 0.008 Å⁻¹ from Γ, where time reversal makes them meet, and 1.8 meV higher than the band there. Near Γ they part by 2αk, with a linear coefficient α of 0.39 eV Å along [1 0 0] and next to nothing across it. The spins keep mostly to one axis, along [0 1 0]. Their component along it makes up 99% of their squared length, with each direction of k weighted by its splitting squared. Rashba's pattern makes up 61% of the spins' squared length, with the same weights.", "Spins at the conduction edge: the band's two branches lie within 1 meV of each other. Near Γ they part by 2αk, with a linear coefficient α of 0.06 eV Å along [1 0 0] and next to nothing across it. The spins keep mostly to one axis, along [0 1 0]. Their component along it makes up 97% of their squared length, with each direction of k weighted by its splitting squared. Rashba's pattern makes up 32% of the spins' squared length, with the same weights."]}, "run_times": {"this_property": ["r²SCAN+SOC single point with band energies (8 atoms, 48 k-points, with a search for the band edges over many further k-points): 20 s on 16 vCPUs (AMD EPYC)."]}}